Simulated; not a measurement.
{"formula": "FeSn2", "space_group": "I4/mcm", "property": "electric field gradients and quadrupole couplings", "method": {"name": "r²SCAN", "program": "dft", "known_error": "In our tests on 74 crystals, none a known magnet or with a U, 83 quadrupole couplings lay typically 10% from the measured ones, but small ones can be far off, and in four salts with nearly degenerate d orbitals Fe's Mössbauer splittings were mostly 1.6 to 3 times too large."}, "notes": ["The gradients are for atoms at rest. Vzz is the tensor's principal value of largest size.", "Spin–orbit coupling is left out, which can move the gradients at and beside Sn. In our tests it moved some heavy elements' by next to nothing, and Bi's in Bi₂Se₃ by over half.", "The gradients are those of the magnetic state, whose order, uneven filling of the orbitals or slight distortion can give a site a gradient or an asymmetry that the structure's symmetry forbids. Where it makes a site's atoms differ, the largest is given.", "The remaining notes are on the crystal's structure and ground state.", "r²SCAN puts the magnetic metals Cr, Fe and Co too low in energy beside many of their compounds, so one that has been made can seem unstable, most of all where that element is among its competing phases. r²SCAN puts grey tin, the reference for Sn, about 0.1 eV per atom too far below white tin, the metal (against the real difference in Mehl et al., arXiv:2010.07168). So a metal's formation energy can be about 0.1 eV too high for each Sn atom, as our fit to measured intermetallics also finds, with a wide scatter. That changes its energy above the hull only where elemental Sn is a competing phase.", "r²SCAN can give a metal moments that are too large, or that the real one lacks, and can choose the wrong order."], "caution": "Some of these results are doubtful; see the notes after them.", "values": {"sites": {"Fe": {"Vzz_1e21_V_per_m2": -0.73, "asymmetry": 0.0, "Vzz_axis": "along c (towards a neighbouring Fe)"}, "Sn": {"Vzz_1e21_V_per_m2": -10.8, "asymmetry": 0.37}}}, "structure": {"cell": {"a": 6.589, "c": 5.311}, "sites": [["Fe", "4a", 0, 0, 0.25], ["Sn", "8h", 0.1611, 0.6611, 0]], "relaxed_in": "r²SCAN", "starting_structure": "a measured one from the Crystallography Open Database"}, "ground_state": {"method": "r²SCAN", "program": "dft", "energy_above_hull_meV_per_atom": 124, "magnetic_order": "antiferromagnetic"}, "notes_on_the_results": {"notes": ["By Löwdin's projections, Fe's d orbitals hold 6.85 electrons, and dxy + dx²−y² − (dxz + dyz)/2 − dz² is +0.12, with z along the axis of Vzz. These counts move charge from anions to cations, so they compare only between sites with like neighbours, and to about 0.03 electron. A positive imbalance makes Vzz more positive, but uneven p orbitals, which aren't counted, often outweigh it.", "At Sn, a coarser mesh of k-points may change the gradient by up to a quarter, or by 0.04 × 10²¹ V/m² where it is small."]}, "run_times": {"this_property": ["r²SCAN single point with electric field gradients, 2 runs (12 atoms, spin-polarised): 25 s (384 k-points) and 61 s (784 k-points) on 16 vCPUs (Intel Xeon).", "r²SCAN single point (12 atoms, 384 k-points, spin-polarised): 33 s on 16 vCPUs (AMD EPYC).", "Together these used 32 vCPU-minutes."]}}